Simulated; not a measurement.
{"material": "amorphous Ge₃₂Sb₂₇Te₄₁", "family": "selector and phase-change alloys", "design": {"base": "Te", "second": "Ge", "second_percent": 32, "third": "Sb", "third_percent": 27, "fourth": null, "fourth_percent": 0}, "nominal_atomic_percent": {"Ge": 32.0, "Sb": 27.0, "Te": 41.0}, "method": "One cell of this glass, which learned potentials quenched from the melt and DFT then relaxed. One cell's values scatter about the glass's. The melts were cooled under a load, which was chosen to bring six trial glasses near their measured densities. So fast a quench leaves more disorder than a real glass has, and the composition may really crystallise or unmix. VASP then calculated the cells in r²SCAN+rVV10 at one k-point, without spin. A cell counts as relaxed if no force is over 0.15 eV/Å. A learned potential proposes how the ions follow a strain or a field, and directions in which it slides are pinned. That can leave one cell's modulus a fifth too high. The moduli are Voigt's averages, an upper bound. Neighbours are counted within 0.4 Å of the sum of their covalent radii but not across four-membered rings, and their means are over the atoms. The mean bond length averages each kind of bond's median. The formation energy is from the elements' crystals and molecules, whose runs had their own cutoff and k-meshes, with no correction. The electrons' responses are plain r²SCAN's. The spectrum is of independent electrons on a finer mesh, with the empty bands raised by HSE06's shift. Tauc's line is fitted where α is 100,000 to 400,000 per cm. The index is at 1550 nm, from that spectrum alone. The index leaves out the defects' absorption, below the Tauc gap or under 0.25 eV in r²SCAN. A nearly gapless cell's index can be a fifth from the others'.", "check_against_measurements": {"summary": "Against measurements on chalcogenide films and glasses, this method's mean error, and its root-mean-square error in a change, were: density 3% low and 4% (32 cases, and 1 with no value); Young's modulus 14% low and 20% (32 cases); index 7% high and 11% (18 cases); dielectric constant κ 4% high and 24% (8 cases, and 2 with no value); Tauc gap 22% low and 29% (27 cases). Over amorphous materials of all sorts, they were 1% high and 2% for 50 bond lengths, and 1% high and 13% for 53 coordination numbers. Between like materials the Tauc gap did no better than predicting no change. There were too few cases to judge dielectric constant κ. No formation energy or thermal conductivity was compared.", "properties": {"density": {"bar": "met", "least_change_taken_as_resolved": "10%"}, "Young's modulus": {"bar": "missed, with an error in a change of 20%, against a bar of 13% and 44% for predicting no change", "least_change_taken_as_resolved": "22%"}, "refractive index": {"bar": "missed, with an error in a change of 11%, against a bar of 3.5% and 22% for predicting no change", "least_change_taken_as_resolved": "13%"}, "mean bond length": {"bar": "missed, with an error in a change of 2.7% among films, against a bar of 2% and 22% for predicting no change", "least_change_taken_as_resolved": "4%"}, "mean coordination number": {"bar": "missed, with an error in a change of 13% (15% among films), against a bar of 10% and 69% for predicting no change", "least_change_taken_as_resolved": "17%"}}, "failed": {"Tauc gap, between like materials": "an error in a change of 29%, against a bar of 9% and 24% for predicting no change"}}, "atoms_in_the_cell": {"Ge": 31, "Sb": 26, "Te": 40}, "density_g_per_cm3": 5.665, "youngs_modulus_gpa": 28.977, "mean_coordination": 3.01, "mean_bond_length_angstrom": 2.745, "formation_energy_ev_per_atom": 0.071, "bulk_modulus_gpa": 21.47, "shear_modulus_gpa": 11.363, "failures": [], "structure_from_the_learned_potential": {"cubic_cell_side_angstrom": 14.596, "positions_angstrom": {"Ge": [[5.463, 6.083, 9.993], [11.091, 14.553, 11.772], [3.967, 0.455, 5.955], [6.677, 9.929, 3.605], [7.191, 7.506, 13.026], [12.689, 0.818, 3.764], [9.964, 8.742, 3.013], [8.693, 5.309, 10.687], [2.388, 4.63, 14.574], [2.937, 13.478, 11.542], [8.202, 9.144, 9.512], [12.839, 3.72, 1.475], [9.286, 1.025, 13.421], [5.152, 8.581, 0.115], [3.111, 3.741, 7.969], [1.169, 0.462, 1.229], [10.554, 11.821, 14.249], [1.778, 2.235, 14.148], [13.588, 14.314, 0.273], [2.892, 13.332, 1.898], [3.966, 7.551, 4.119], [0.842, 12.823, 3.913], [0.311, 6.743, 8.637], [11.103, 3.287, 13.272], [11.863, 2.213, 5.707], [4.632, 14.307, 0.369], [13.541, 0.043, 12.415], [9.125, 10.442, 6.154], [3.732, 7.245, 1.692], [4.092, 2.375, 9.894], [8.246, 13.0, 8.296]], "Sb": [[6.419, 12.97, 13.459], [1.138, 6.824, 0.979], [11.337, 8.04, 8.326], [0.716, 1.376, 3.712], [11.668, 1.277, 1.324], [6.262, 6.694, 5.237], [3.919, 6.246, 7.557], [5.724, 13.658, 4.379], [11.726, 7.88, 14.385], [1.85, 11.088, 7.875], [10.271, 1.042, 9.385], [1.268, 7.822, 12.813], [1.562, 11.25, 0.849], [10.867, 11.868, 11.546], [0.42, 12.43, 11.856], [7.266, 2.358, 7.189], [1.138, 10.076, 3.487], [0.282, 2.351, 11.88], [11.845, 5.176, 8.399], [10.859, 5.11, 2.63], [3.249, 3.036, 5.387], [10.72, 3.66, 10.576], [7.821, 2.867, 0.606], [6.009, 3.712, 4.828], [0.335, 4.127, 3.018], [12.938, 11.765, 1.04]], "Te": [[6.781, 10.871, 7.191], [4.568, 4.775, 1.458], [7.644, 5.783, 8.381], [9.793, 7.946, 5.817], [9.688, 7.595, 11.486], [5.659, 1.096, 2.38], [9.359, 9.528, 0.197], [13.223, 6.867, 10.592], [12.659, 8.032, 2.447], [3.201, 9.9, 13.401], [13.367, 9.961, 13.289], [2.471, 8.009, 9.266], [5.755, 10.891, 1.282], [2.027, 6.336, 5.317], [10.677, 11.866, 7.599], [7.27, 0.615, 11.73], [13.369, 4.713, 13.727], [5.857, 8.617, 10.866], [8.096, 0.064, 5.648], [9.48, 5.124, 14.463], [12.695, 12.89, 4.263], [12.943, 4.571, 5.008], [6.565, 4.853, 12.184], [0.553, 4.151, 8.277], [3.836, 11.786, 9.668], [1.688, 13.647, 6.414], [7.399, 7.373, 2.635], [4.201, 1.742, 13.367], [2.91, 5.532, 12.152], [1.882, 0.829, 9.958], [9.112, 11.327, 3.677], [12.739, 1.11, 7.925], [5.218, 0.483, 8.291], [3.669, 10.1, 4.735], [8.168, 11.514, 10.868], [14.111, 11.567, 9.355], [9.873, 3.84, 6.399], [8.686, 13.552, 0.536], [9.102, 2.833, 3.077], [13.716, 8.071, 6.729]]}}, "structure_relaxed_by_dft": {"cubic_cell_side_angstrom": 14.556, "positions_angstrom": {"Ge": [[5.141, 5.97, 10.28], [11.087, 14.456, 11.712], [4.045, 0.458, 5.96], [6.751, 9.834, 3.54], [7.144, 7.583, 13.067], [12.619, 0.697, 3.812], [9.965, 8.737, 3.039], [8.508, 5.316, 10.628], [2.378, 4.598, 14.537], [2.983, 13.517, 11.51], [7.973, 8.964, 9.44], [12.707, 3.582, 1.442], [9.418, 0.937, 13.436], [5.155, 8.581, 0.065], [3.127, 3.803, 7.883], [1.192, 0.455, 1.18], [10.555, 11.736, 14.187], [1.757, 2.223, 14.079], [13.592, 14.211, 0.25], [2.963, 13.393, 1.995], [4.008, 7.574, 4.004], [0.784, 12.788, 3.951], [0.323, 6.81, 8.552], [11.036, 3.37, 13.205], [11.848, 2.231, 5.722], [4.668, 14.271, 0.371], [13.533, 0.015, 12.35], [9.025, 10.533, 6.112], [3.732, 7.238, 1.582], [4.134, 2.572, 9.859], [8.078, 12.939, 8.427]], "Sb": [[6.359, 13.013, 13.221], [1.146, 6.822, 0.892], [11.308, 8.183, 8.428], [0.688, 1.315, 3.657], [11.62, 1.081, 1.334], [6.315, 6.661, 5.065], [3.935, 6.302, 7.345], [5.823, 13.596, 4.436], [11.71, 7.744, 14.306], [1.859, 11.041, 7.8], [10.23, 1.095, 9.384], [1.289, 7.824, 12.705], [1.577, 11.252, 1.062], [10.82, 11.782, 11.458], [0.495, 12.394, 11.816], [7.272, 2.439, 7.235], [1.14, 10.031, 3.665], [0.238, 2.364, 11.814], [11.783, 5.301, 8.362], [10.761, 4.969, 2.721], [3.296, 3.002, 5.309], [10.63, 3.771, 10.501], [7.86, 2.764, 0.541], [6.047, 3.681, 4.79], [0.33, 4.023, 2.887], [13.004, 11.655, 1.022]], "Te": [[6.667, 10.898, 7.158], [4.62, 4.766, 1.372], [7.369, 5.705, 8.371], [9.731, 8.026, 5.878], [9.605, 7.592, 11.352], [5.747, 1.065, 2.382], [9.371, 9.445, 0.205], [13.229, 6.989, 10.56], [12.565, 7.689, 2.447], [3.123, 9.976, 13.454], [13.368, 9.896, 13.264], [2.531, 8.056, 9.108], [5.811, 10.871, 1.249], [2.034, 6.337, 5.211], [10.553, 11.857, 7.691], [7.386, 0.688, 11.634], [13.314, 4.693, 13.683], [5.678, 8.591, 10.96], [8.135, 0.095, 5.713], [9.44, 5.164, 14.527], [12.704, 12.769, 4.583], [13.025, 4.521, 4.953], [6.555, 4.874, 12.356], [0.566, 4.215, 8.232], [3.819, 11.764, 9.667], [1.717, 13.669, 6.388], [7.473, 7.279, 2.466], [4.197, 1.768, 13.327], [2.769, 5.385, 12.025], [1.947, 0.943, 9.96], [9.033, 11.402, 3.618], [12.713, 1.112, 7.984], [5.242, 0.577, 8.341], [3.713, 10.086, 4.783], [8.1, 11.353, 10.87], [14.101, 11.517, 9.326], [9.885, 3.923, 6.373], [8.581, 13.394, 0.45], [9.046, 2.579, 3.007], [13.585, 8.033, 6.646]]}}, "run_times": ["melt and quench on a learned NEP in LAMMPS, and an anneal on PET-MAD-S 1.6, 6 runs (97 to 103 atoms): 675 to 1,376 s each on 4 vCPUs (AMD EPYC, Intel Xeon).", "r²SCAN+rVV10 relaxation in VASP, 6 runs (97 to 103 atoms): 442 to 2,721 s each on 16 vCPUs (AMD EPYC, Intel Xeon).", "r²SCAN response to a field in VASP (97 atoms): 3,889 s on 16 vCPUs (AMD EPYC).", "r²SCAN+rVV10 force constants in VASP (97 atoms): 601 s on 16 vCPUs (AMD EPYC).", "r²SCAN+rVV10 elastic constants in VASP, 6 runs (97 to 103 atoms): 641 to 1,287 s each on 16 vCPUs (AMD EPYC, Intel Xeon).", "HSE06 levels in VASP, 4 runs (97 to 103 atoms): 133 to 263 s each on 16 vCPUs (AMD EPYC, Intel Xeon).", "r²SCAN optical spectrum in VASP, 4 runs (97 to 103 atoms): 397 to 633 s each on 16 vCPUs (AMD EPYC, Intel Xeon).", "r²SCAN response to a field in VASP, with no result, 3 runs: 52 to 5,113 s each on 16 vCPUs (AMD EPYC, Intel Xeon)."]}